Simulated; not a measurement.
{"formula": "Ba2ScNbO6", "space_group": "Fm-3m", "property": "surface energy and band edges", "of": {"face": "(1 0 0)", "terminations": ["ScNbO4, with Ba2O2 at 2.06 Å beneath it as cut", "Ba2O2, with ScNbO4 at 2.06 Å beneath it as cut"]}, "method": {"name": "r²SCAN on a slab, with HSE06 for the band edges that are marked so", "program": "dft", "known_error": "In our tests on ten faces, ionisation energies were on average 0.4 eV off in HSE06 and 0.8 in r²SCAN, and up to 1.1 and 1.7 too low (MgO), and seven faces' affinities 0.3 and 0.4 eV off on average, and up to 0.9 and 1.2; the surface energy is untested."}, "notes": ["The band edges are the crystal's own, and leave out the face's states in the gap, which either side may hold.", "The cut breaks 23.6 Ba–O (2.91 Å), 2.9 Nb–O (2.00 Å) and 2.9 Sc–O (2.12 Å) bonds per nm², for the two new faces together.", "The slab's two sides differ, so its energy and stress are their means, and any pair of numbers is in the order of the terminations.", "The slab is bare and stoichiometric. A learned potential (PET-OMat) chose its cut and starting positions, from which r²SCAN relaxed it, with its middle held. A reconstruction may have been missed.", "The remaining notes are on the crystal's structure and ground state.", "In a wide-gap oxide of Ti, V, Nb, Ta, Mo or W, the gap in r²SCAN is typically 0 to 15% below the measured edge of absorption, by our tests."], "values": {"mean_surface_energy_J_per_m2": 1.18, "ionisation_energy_eV": [6.21, 3.85], "electron_affinity_eV": [2.99, 0.63], "ionisation_energy_hse06_eV": [6.83, 4.52], "electron_affinity_hse06_eV": [2.61, 0.3], "filled_surface_states_above_valence_top_eV": 0.88, "mean_tensile_surface_stress_averaged_over_directions_N_per_m": 1.8, "outer_atoms_move_out_from_slab_middle_A": [{"Sc": -0.07, "Nb": -0.17, "O": -0.05}, {"O": -0.02, "Ba": -0.13}]}, "structure": {"cell": {"a": 8.238}, "sites": [["Ba", "8c", 0.25, 0.25, 0.25], ["Sc", "4a", 0, 0, 0], ["Nb", "4b", 0.5, 0.5, 0.5], ["O", "24e", 0.2571, 0, 0]], "relaxed_in": "r²SCAN", "starting_structure": "a calculated one from the Materials Project", "slab": {"atoms": 50, "thickness_A": 20.6, "surface_cell": {"a": 5.83, "b": 5.83, "gamma": 90.0}}}, "ground_state": {"method": "r²SCAN", "program": "dft", "energy_above_hull_meV_per_atom": 0, "magnetic_order": "none"}, "run_times": {"this_property": ["The learned potential PET-OMat, first guess at the structure, which DFT may not use (10 atoms): 6 s on 4 vCPUs (Intel Xeon).", "The learned potential PET-OMat, screening and relaxations of candidate slabs, 3 runs (at most 128 atoms): from 51 s (1 face) to 4.8 min (8 faces) on 16 vCPUs, summing to 6.7 min.", "r²SCAN single point, 9 runs: from 6 s (10 atoms, 96 k-points) to 54 s (50 atoms, 16 k-points, cell with vacuum) on 4 vCPUs, summing to 4.2 min.", "r²SCAN single point, 4 runs (cell with vacuum): from 15 s (60 atoms, 8 k-points) to 35 s (100 atoms, 8 k-points) on 16 vCPUs (AMD EPYC), summing to 89 s.", "r²SCAN relaxation in a fixed cell, 2 runs (cell with vacuum): 20 s (30 atoms, 9 k-points, 5 steps) and 41 s (40 atoms, 6 k-points, 7 steps) on 4 vCPUs.", "r²SCAN relaxation in a fixed cell, 4 runs (cell with vacuum): from 13 s (50 atoms, 9 k-points, 6 steps) to 43 s (100 atoms, 6 k-points, 6 steps) on 16 vCPUs (AMD EPYC), summing to 1.8 min.", "r²SCAN single point with band energies, 3 runs (cell with vacuum): from 31 s (50 atoms, 16 k-points, bands at 17 k-points) to 82 s (100 atoms, 8 k-points, bands at 18 k-points) on 16 vCPUs (AMD EPYC), summing to 2.8 min.", "r²SCAN single point with band energies (10 atoms, 4×4×4 k-mesh, bands at 1 k-point): 6 s on 4 vCPUs (AMD EPYC).", "HSE06 single point (10 atoms, 4×4×4 k-mesh): 9 s on 16 vCPUs (AMD EPYC).", "HSE06 single point, 3 runs (cell with vacuum): from 25 s (30 atoms, 9 k-points) to 2.0 min (60 atoms, 6 k-points) on 16 vCPUs (AMD EPYC), summing to 3.0 min.", "Together these used 4.6 vCPU-hours.", "These runs were for 3 cuts of its faces together."]}}